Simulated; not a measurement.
{"formula": "YCrO4", "space_group": "I4_122", "property": "the elastic constants, and the bulk, shear and Young's moduli", "method": {"name": "small strains, starting from the crystal as relaxed in r²SCAN+U (U = 1 eV on Cr)", "program": "our DFT code", "run_in": "r²SCAN+U", "as_run": ["Our DFT code strained the relaxed crystal, in r²SCAN+U."], "in_general": "The cell is strained slightly along each independent direction, its atoms are relaxed, and the elastic constants are read from the stresses, in the ground state's own method and magnetic order. The moduli are Hill's means for a dense polycrystal at 0 K. They say how a perfect crystal gives at first, and nothing of when it yields or breaks. Our DFT code, VASP or ABINIT gives the forces and stresses, and our own scripts fit the constants to them. Outside our DFT code they also relax the atoms, and they correct VASP's stress for its cutoff."}, "notes": ["Our DFT code strained the relaxed crystal, in r²SCAN+U."], "caution": "Some of these results are doubtful; see the notes after them.", "structure": {"cell": {"a": 7.114, "c": 6.245}, "sites": [["Y", "4a", 0, 0, 0], ["Cr", "4b", 0, 0, 0.5], ["O", "16g", 0.0049, 0.6829, 0.9237]], "relaxed_in": "r²SCAN+U (U = 1 eV on Cr)", "starting_structure": "a measured one from the Crystallography Open Database"}, "values": {"bulk_modulus_in_GPa": 138, "shear_modulus_in_GPa": 50, "Young's_modulus_in_GPa": 134}, "notes_on_the_results": {"notes": ["Elastic constants in GPa (atoms relaxed under strains of about 1%, x along a and y in the plane of a and b): C₁₁ = 229, C₁₂ = 63.1, C₁₃ = 90.3, C₃₃ = 319, C₄₄ = 51.1, C₆₆ = 16.6.", "A polycrystal, by Hill's mean: bulk modulus 138 GPa, shear modulus 50.0 GPa, Young's modulus 134 GPa, Poisson's ratio 0.34. The crystal is so anisotropic that the mean is only a rough guide, since Reuss's and Voigt's bounds put the shear modulus between 40.8 and 59.2 GPa."]}, "run_times": {"this_calculation": ["Our DFT code, r²SCAN+U relaxation in a fixed cell for the elastic constants, 4 runs (12 atoms, 12×12×12 k-mesh, spin-polarised): from 59 s (1 step) to 17 min (10 steps) on 16 vCPUs, summing to 45 min.", "Our DFT code, r²SCAN+U relaxation in a fixed cell for the elastic constants (12 atoms, 12×12×12 k-mesh, spin-polarised, 5 steps): 79 s on one H100 GPU.", "Together these used 12 vCPU-hours and 79 s of an H100."]}}